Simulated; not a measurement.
{"series": "The ions of TaMe₂₋ₙClₙ, in the gas", "what_changes": "the number of Me ligands that Cl replaces, n", "about": "These values are gathered from the members' own records, and the series may have further members that aren't given here. A pair of members is compared in the methods that have both. The methods disagree on it if two put it in opposite orders, each by more than any stated margin, and it's otherwise too close to tell if one is within that margin. Signs are counted likewise. A percentage is null where the mean size is within the margin. Agreement between methods doesn't show that they're right.", "quantities": [{"quantity": "the vertical ionisation energy, in eV", "methods_and_checks": ["Single points in PySCF, in a triple-zeta basis with diffuse functions (quadruple zeta for CCSD(T)), on ωB97X-D3(BJ) structures, with a shared spin–orbit shift and, unless the value is vertical, zero-point energy. A member may never have been made. The check that follows covers only the members that are marked as within it. On 24 measured vertical ionisation energies of transition metals' compounds (d⁰ and d¹⁰ halides and oxides, metallocenes and two carbonyls), ωB97M-V is off by a mean of 0.22 eV (2.3%), which passes the limit of 5% that was set beforehand, as do its trends."], "members": [{"member": "TaMe2", "note": "In the reference determinant of CCSD(T), TaMe2 is a mixture of spins (⟨S²⟩ is 1.10, against 0.75 for a pure doublet), which makes CCSD(T) and B2GP-PLYP-D3(BJ) less sure.", "ωB97M-V": 6.8, "PBE0-D3(BJ)": 6.62, "r²SCAN-D4": 6.66, "B2GP-PLYP-D3(BJ)": 6.67, "CCSD(T)": 6.79}, {"member": "TaMeCl", "note": "The methods disagree on the spin of TaMeCl: the doublet is lower in ωB97M-V, by up to 0.07 eV. The relaxed TaMeCl is taken as the quartet in every method.", "ωB97M-V": 7.34, "PBE0-D3(BJ)": 7.39, "r²SCAN-D4": 7.33, "B2GP-PLYP-D3(BJ)": 7.29, "CCSD(T)": 7.39}, {"member": "TaCl2", "note": "The methods disagree on the spin of TaCl2: the doublet is lower in ωB97M-V, by up to 0.03 eV. The relaxed TaCl2 is taken as the quartet in every method.", "ωB97M-V": 8.09, "PBE0-D3(BJ)": 8.14, "r²SCAN-D4": 8.08, "B2GP-PLYP-D3(BJ)": 8.01, "CCSD(T)": 8.09}], "agreement": {"margin": 0.05, "all methods": {"on_each_member's_sign": {"agree": 3, "disagree": 0}, "on_each_pair's_order": {"agree": 3, "disagree": 0}}, "PBE0-D3(BJ) against ωB97M-V": {"on_each_member's_sign": {"agree": 3, "disagree": 0}, "on_each_pair's_order": {"agree": 3, "disagree": 0}, "mean_difference": -0.0267, "mean_absolute_difference_as_percent_of_the_mean_size": 1.3, "mean_absolute_difference_in_changes_between_members_as_percent_of_their_mean_size": 17.8}, "r²SCAN-D4 against ωB97M-V": {"on_each_member's_sign": {"agree": 3, "disagree": 0}, "on_each_pair's_order": {"agree": 3, "disagree": 0}, "mean_difference": -0.0533, "mean_absolute_difference_as_percent_of_the_mean_size": 0.7, "mean_absolute_difference_in_changes_between_members_as_percent_of_their_mean_size": 10.1}, "B2GP-PLYP-D3(BJ) against ωB97M-V": {"on_each_member's_sign": {"agree": 3, "disagree": 0}, "on_each_pair's_order": {"agree": 3, "disagree": 0}, "mean_difference": -0.0867, "mean_absolute_difference_as_percent_of_the_mean_size": 1.2, "mean_absolute_difference_in_changes_between_members_as_percent_of_their_mean_size": 6.2}, "CCSD(T) against ωB97M-V": {"on_each_member's_sign": {"agree": 3, "disagree": 0}, "on_each_pair's_order": {"agree": 3, "disagree": 0}, "mean_difference": 0.0133, "mean_absolute_difference_as_percent_of_the_mean_size": 0.3, "mean_absolute_difference_in_changes_between_members_as_percent_of_their_mean_size": 4.7}}}, {"quantity": "the adiabatic ionisation energy, in eV", "methods_and_checks": ["Single points in PySCF, in a triple-zeta basis with diffuse functions (quadruple zeta for CCSD(T)), on ωB97X-D3(BJ) structures, with a shared spin–orbit shift and, unless the value is vertical, zero-point energy. A member may never have been made. Each ion has the lowest form that any start reached. Other isomers weren't searched for, and may lie lower. The check that follows covers only the members that are marked as within it. On 23 measured adiabatic ionisation energies of transition metals' compounds (small oxides, carbonyls, Cp compounds and three monofluorides), ωB97M-V is off by a mean of 0.22 eV (2.9%), which passes the limit of 5% that was set beforehand, as do its trends."], "members": [{"member": "TaMe2", "note": "In the reference determinant of CCSD(T), TaMe2 is a mixture of spins (⟨S²⟩ is 1.10, against 0.75 for a pure doublet), which makes CCSD(T) and B2GP-PLYP-D3(BJ) less sure.", "ωB97M-V": 6.65, "PBE0-D3(BJ)": 6.46, "r²SCAN-D4": 6.51, "B2GP-PLYP-D3(BJ)": 6.52, "CCSD(T)": 6.67}, {"member": "TaMeCl", "note": "The methods disagree on the spin of TaMeCl: the doublet is lower in ωB97M-V, by up to 0.07 eV. The relaxed TaMeCl is taken as the quartet in every method.", "ωB97M-V": 6.97, "PBE0-D3(BJ)": 6.98, "r²SCAN-D4": 6.92, "B2GP-PLYP-D3(BJ)": 6.93, "CCSD(T)": 7.06}, {"member": "TaCl2", "note": "The methods disagree on the spin of TaCl2: the doublet is lower in ωB97M-V, by up to 0.03 eV. The relaxed TaCl2 is taken as the quartet in every method.", "ωB97M-V": 7.72, "PBE0-D3(BJ)": 7.76, "r²SCAN-D4": 7.7, "B2GP-PLYP-D3(BJ)": 7.7, "CCSD(T)": 7.82}], "agreement": {"margin": 0.05, "all methods": {"on_each_member's_sign": {"agree": 3, "disagree": 0}, "on_each_pair's_order": {"agree": 3, "disagree": 0}}, "PBE0-D3(BJ) against ωB97M-V": {"on_each_member's_sign": {"agree": 3, "disagree": 0}, "on_each_pair's_order": {"agree": 3, "disagree": 0}, "mean_difference": -0.0467, "mean_absolute_difference_as_percent_of_the_mean_size": 1.1, "mean_absolute_difference_in_changes_between_members_as_percent_of_their_mean_size": 21.5}, "r²SCAN-D4 against ωB97M-V": {"on_each_member's_sign": {"agree": 3, "disagree": 0}, "on_each_pair's_order": {"agree": 3, "disagree": 0}, "mean_difference": -0.07, "mean_absolute_difference_as_percent_of_the_mean_size": 1.0, "mean_absolute_difference_in_changes_between_members_as_percent_of_their_mean_size": 11.2}, "B2GP-PLYP-D3(BJ) against ωB97M-V": {"on_each_member's_sign": {"agree": 3, "disagree": 0}, "on_each_pair's_order": {"agree": 3, "disagree": 0}, "mean_difference": -0.0633, "mean_absolute_difference_as_percent_of_the_mean_size": 0.9, "mean_absolute_difference_in_changes_between_members_as_percent_of_their_mean_size": 10.3}, "CCSD(T) against ωB97M-V": {"on_each_member's_sign": {"agree": 3, "disagree": 0}, "on_each_pair's_order": {"agree": 3, "disagree": 0}, "mean_difference": 0.07, "mean_absolute_difference_as_percent_of_the_mean_size": 1.0, "mean_absolute_difference_in_changes_between_members_as_percent_of_their_mean_size": 7.5}}}, {"quantity": "the adiabatic electron affinity, in eV", "methods_and_checks": ["Single points in PySCF, in a triple-zeta basis with diffuse functions (quadruple zeta for CCSD(T)), on ωB97X-D3(BJ) structures, with a shared spin–orbit shift and, unless the value is vertical, zero-point energy. A member may never have been made. Each ion has the lowest form that any start reached. Other isomers weren't searched for, and may lie lower. The check that follows covers only the members that are marked as within it. On 36 measured adiabatic electron affinities of transition metals' compounds (mostly oxides and carbonyls, with only two halides), ωB97M-V is off by a mean of 0.20 eV (9.8%), which passes the limit of 12% that was set beforehand, as do its trends."], "members": [{"member": "TaMe2", "note": "The methods disagree on the spin of TaMe2⁻: the singlet is lower in r²SCAN-D4, by up to 0.03 eV. The relaxed TaMe2⁻ is taken as the triplet in every method. In the reference determinant of CCSD(T), TaMe2 is a mixture of spins (⟨S²⟩ is 1.10, against 0.75 for a pure doublet), which makes CCSD(T) and B2GP-PLYP-D3(BJ) less sure. Its own record has more doubts.", "ωB97M-V": 0.46, "PBE0-D3(BJ)": 0.44, "r²SCAN-D4": 0.29, "B2GP-PLYP-D3(BJ)": 0.44, "CCSD(T)": 0.63}, {"member": "TaMeCl", "note": "The methods disagree on the spin of TaMeCl: the doublet is lower in ωB97M-V, by up to 0.07 eV. The relaxed TaMeCl is taken as the quartet in every method. The methods disagree on the spin of TaMeCl⁻: the singlet is lower in r²SCAN-D4, by up to 0.05 eV. The relaxed TaMeCl⁻ is taken as the triplet in every method.", "ωB97M-V": 1.32, "PBE0-D3(BJ)": 0.99, "r²SCAN-D4": 0.89, "B2GP-PLYP-D3(BJ)": 1.23, "CCSD(T)": 1.32}, {"member": "TaCl2", "note": "The methods disagree on the spin of TaCl2: the doublet is lower in ωB97M-V, by up to 0.03 eV. The relaxed TaCl2 is taken as the quartet in every method. The methods disagree on the spin of TaCl2⁻: the singlet is lower in r²SCAN-D4, by up to 0.10 eV. The relaxed TaCl2⁻ is taken as the triplet in every method.", "ωB97M-V": 1.7, "PBE0-D3(BJ)": 1.34, "r²SCAN-D4": 1.2, "B2GP-PLYP-D3(BJ)": 1.56, "CCSD(T)": 1.62}], "agreement": {"margin": 0.05, "all methods": {"on_each_member's_sign": {"agree": 3, "disagree": 0}, "on_each_pair's_order": {"agree": 3, "disagree": 0}}, "PBE0-D3(BJ) against ωB97M-V": {"on_each_member's_sign": {"agree": 3, "disagree": 0}, "on_each_pair's_order": {"agree": 3, "disagree": 0}, "mean_difference": -0.237, "mean_absolute_difference_as_percent_of_the_mean_size": 20.4, "mean_absolute_difference_in_changes_between_members_as_percent_of_their_mean_size": 27.4}, "r²SCAN-D4 against ωB97M-V": {"on_each_member's_sign": {"agree": 3, "disagree": 0}, "on_each_pair's_order": {"agree": 3, "disagree": 0}, "mean_difference": -0.367, "mean_absolute_difference_as_percent_of_the_mean_size": 31.6, "mean_absolute_difference_in_changes_between_members_as_percent_of_their_mean_size": 26.6}, "B2GP-PLYP-D3(BJ) against ωB97M-V": {"on_each_member's_sign": {"agree": 3, "disagree": 0}, "on_each_pair's_order": {"agree": 3, "disagree": 0}, "mean_difference": -0.0833, "mean_absolute_difference_as_percent_of_the_mean_size": 7.2, "mean_absolute_difference_in_changes_between_members_as_percent_of_their_mean_size": 9.7}, "CCSD(T) against ωB97M-V": {"on_each_member's_sign": {"agree": 3, "disagree": 0}, "on_each_pair's_order": {"agree": 3, "disagree": 0}, "mean_difference": 0.03, "mean_absolute_difference_as_percent_of_the_mean_size": 7.2, "mean_absolute_difference_in_changes_between_members_as_percent_of_their_mean_size": 20.2}}}, {"quantity": "the peak of the total cross section for ionisation by electrons, in Å²", "methods_and_checks": ["The binary-encounter-Bethe (BEB) model, on PySCF's Hartree–Fock orbitals with its threshold moved to DFT's ionisation energy, or on G₀W₀'s levels from ωB97X-D3(BJ). Both have core potentials beyond Ne. On 1 measured peak cross section of a transition metal's compound, BEB on Hartree–Fock's levels is off by 0.30 Å² (2.0%), but that is too few to judge."], "members": [{"member": "TaMe2", "note": "In the reference determinant of CCSD(T), TaMe2 is a mixture of spins (⟨S²⟩ is 1.10, against 0.75 for a pure doublet), which makes CCSD(T) and B2GP-PLYP-D3(BJ) less sure.", "BEB on Hartree–Fock's levels": 12.3, "BEB on G₀W₀'s levels": 14.0}, {"member": "TaMeCl", "note": "The methods disagree on the spin of TaMeCl: the doublet is lower in ωB97M-V, by up to 0.07 eV. The relaxed TaMeCl is taken as the quartet in every method.", "BEB on Hartree–Fock's levels": 11.7, "BEB on G₀W₀'s levels": 13.3}, {"member": "TaCl2", "note": "The methods disagree on the spin of TaCl2: the doublet is lower in ωB97M-V, by up to 0.03 eV. The relaxed TaCl2 is taken as the quartet in every method.", "BEB on Hartree–Fock's levels": 11.5, "BEB on G₀W₀'s levels": 12.5}], "agreement": {"BEB on G₀W₀'s levels against BEB on Hartree–Fock's levels": {"on_each_member's_sign": {"agree": 3, "disagree": 0}, "on_each_pair's_order": {"agree": 3, "disagree": 0}, "mean_difference": 1.43, "mean_absolute_difference_as_percent_of_the_mean_size": 12.1, "mean_absolute_difference_in_changes_between_members_as_percent_of_their_mean_size": 87.5}}}, {"quantity": "the mean static electronic polarisability, in Å³", "methods_and_checks": ["ωB97M-V without its VV10 term, in PySCF, with all electrons in x2c-TZVPPall and diffuse functions. The polarisability is the electronic part alone, from the dipole in small static fields. The check that follows covers only the members that are marked as within it. On 16 measured polarisabilities (of hydrides, halides, three metallocenes and OsO4), ωB97M-V is off by a mean of 0.31 Å³ (3.6%), which passes the limit of 6% that was set beforehand, as do its trends."], "members": [{"member": "TaMe2", "note": "In the reference determinant of CCSD(T), TaMe2 is a mixture of spins (⟨S²⟩ is 1.10, against 0.75 for a pure doublet), which makes CCSD(T) and B2GP-PLYP-D3(BJ) less sure.", "ωB97M-V": 14.1}, {"member": "TaMeCl", "note": "The methods disagree on the spin of TaMeCl: the doublet is lower in ωB97M-V, by up to 0.07 eV. The relaxed TaMeCl is taken as the quartet in every method.", "ωB97M-V": 12.0}, {"member": "TaCl2", "note": "The methods disagree on the spin of TaCl2: the doublet is lower in ωB97M-V, by up to 0.03 eV. The relaxed TaCl2 is taken as the quartet in every method.", "ωB97M-V": 11.2}]}]}